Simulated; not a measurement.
{"formula": "BaSbO(BO3)", "space_group": "Pnma", "property": "point defect", "of": {"defect": "Sb on Ba's site"}, "method": {"name": "r²SCAN supercell at one k-point, searched from several starting structures in PBEsol, corrected for its size, and set against HSE06's band edges", "program": "VASP 6.6.1, with our DFT code for the band edges and the permittivity, and pydefect 0.10.1 for the correction"}, "notes": ["Charges from +3 to −3 were calculated, in a supercell of 56 atoms whose images lie 10.0 Å apart. There, at one mean-value k-point, away from Γ, VASP relaxed 27 defect structures with PBEsol, and then, with r²SCAN, the best at each charge that the defect held. A relaxation stops, often at its first step in the second functional, once it is predicted to gain under 4 meV more in the first or 8 meV in the second, and that gain is counted. One that runs out of steps may have up to 50 meV left. The size correction (after Kumagai and Oba) uses a static permittivity of 7 to over 200 by axis.", "The remaining notes are on the crystal's structure and ground state.", "The gap in r²SCAN is typically 20 to 30% too narrow, by our tests."], "caution": "Some of these results are doubtful; see the notes after them.", "structure": {"cell": {"a": 8.662, "b": 5.076, "c": 9.824}, "sites": [["Ba", "4c", 0.0063, 0.25, 0.1883], ["Sb", "4c", 0.1964, 0.25, 0.5523], ["B", "4c", 0.298, 0.25, 0.9511], ["O", "4c", 0.3036, 0.25, 0.0908], ["O", "4c", 0.4132, 0.25, 0.5802], ["O", "8d", 0.2061, 0.5101, 0.3856]], "relaxed_in": "r²SCAN", "starting_structure": "a guess, made by putting other elements into another crystal's structure, and relaxing or resizing it with learned potentials"}, "values": {"host_band_gap_eV": 4.83, "stable_charges": [1, -3], "transition_levels": [{"charges": "+1/-3", "above_valence_band_eV": 2.99, "below_conduction_band_eV": 1.85}], "formation_energy_with_fermi_level_at_valence_band_top_eV": {"+1": -1.65, "0": 1.94, "-1": 4.78, "-2": 8.12, "-3": 10.3}, "formation_energy_with_fermi_level_in_mid_gap_eV": 0.77, "growth_for_these_energies": {"favours_the_defect": "most", "chemical_potentials_from_elements_at_0_K_eV": {"Sb": 0.0, "Ba": -4.66}, "in_equilibrium_with": ["elemental Sb", "solid Sb₂O₃ from the Materials Project", "solid BaB₄O₇ from the Materials Project"]}, "opposite_growth": {"chemical_potentials_from_elements_at_0_K_eV": {"Sb": -0.28, "Ba": -4.14}, "in_equilibrium_with": ["solid Ba₃(BO₃)₂ from our own calculations", "solid BaSb₂O₆ from the Materials Project"], "adds_to_formation_energy_eV": 0.81}}, "ground_state": {"method": "r²SCAN", "program": "our DFT code", "energy_above_hull_meV_per_atom": 0, "magnetic_order": "none"}, "notes_on_the_results": {"notes": ["Aligned by the mean electrostatic potential, HSE06's valence-band top lies 0.50 eV below r²SCAN's, and its conduction-band bottom 0.27 eV above r²SCAN's, whose gap is 4.06 eV with the supercell's settings. These values leave out spin–orbit coupling, which narrows the ground state's gap by 0.02 eV. Unless it is said below, a deep level stays put while those edges move, so its depth changes by that edge's shift.", "The level (+1/−3) takes more than one electron at once (negative U), and there the charge 0 lies 0.60 eV higher, −1 lies 0.45 eV higher and −2 lies 0.81 eV higher.", "At a charge of +1, it has 5 O at 2.05 to 2.98 Å, where Ba had 9 O at 2.75 to 3.00 Å (of which 4 O are now 3.25 to 3.42 Å away), and lies 0.6 Å off the site. At a charge of −3, it has 1 O at 2.10 Å, where Ba had 9 O at 2.75 to 3.00 Å (of which 8 O are now 3.12 to 3.56 Å away), and 2 Sb atoms have moved 0.9 to 1.0 Å towards the defect's site.", "At a charge of −1 it or the atoms near it can rearrange, but the best such structure that was found misses being stable by 0.45 eV where it comes nearest: it has 3 O at 2.06 to 2.88 Å, where Ba had 9 O at 2.75 to 3.00 Å (of which 6 O are now 3.27 to 3.46 Å away), and lies 0.6 Å off the site, and one Sb atom has moved 1.1 Å towards the defect's site.", "O₂ is taken as no richer than at 1000 K and 1 bar, and all else is at 0 K. With the Fermi level less than 1.65 eV above the valence-band top, or less than 1.40 eV below the conduction-band bottom, its energy is below zero, so it would form until it had pushed the Fermi level back.", "The size correction reaches 2.2 eV, so the energy at a charge of −3 is less sure. Only the nearest neighbours are listed, so longer bonds may be left out. HSE06 often makes so wide a gap too narrow, by a few tenths of an eV or, in the widest, by over 2 eV, so levels may lie further from one edge or both than is given, and one just inside the true gap may be missed. The edges' error also passes into the formation energies of charged states, and of those with a shallow or localised carrier."], "on_the_method": {"known_error": "This sort of defect wasn't checked systematically, but donors' levels deeper than 0.1 eV were 0.4 eV from measured ones on average, and anion vacancies' 0.6 eV; formation energies were 0.5 eV off for Schottky and Frenkel pairs, nearly all in halides, and a like calculation of neutral oxygen vacancies was 0.8 eV off."}}, "run_times": {"this_property": ["Our DFT code, r²SCAN single point (28 atoms, 24 k-points): 21 s on 4 vCPUs (Intel Xeon).", "Our DFT code, HSE06 single point with band energies (28 atoms, 18 k-points, bands at 3 k-points): 99 s on 16 vCPUs (Intel Xeon).", "Our DFT code, r²SCAN single point with band energies (28 atoms, 54 k-points, bands at 4 k-points): 33 s on 4 vCPUs (Intel Xeon).", "Our DFT code, r²SCAN DFPT Γ-point phonons, permittivity and Born charges with their ground state (28 atoms, 24 k-points, further k-points of its own for the field's response): 96 s on 16 vCPUs (Intel Xeon).", "pydefect, finite-size charge corrections, 29 runs: 2 to 5 s each on 4 vCPUs, summing to 1.7 min.", "Its runs, timed or not, include those on the perfect crystal, and any on an element, but not those behind its hull of competing phases."]}}